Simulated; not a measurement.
{"formula": "C16H16FNO3", "space_group": "P2_1", "property": "band gap", "method": {"name": "HSE06, without phonons or spin–orbit coupling, but for the values that name the coupling", "program": "dft", "known_error": ""}, "notes": ["Coordinates of k are in the reciprocal axes of the conventional cell."], "values": {"band_gap_eV": 3.44, "gap_type": "indirect, but nearly direct", "valence_top_at": "Γ", "conduction_bottom_at": "zone-boundary point k = (0, 0, 0.5)", "least_direct_gap_eV": 3.46, "least_direct_gap_at": "Γ", "band_gap_with_spin_orbit_eV": 3.44}, "structure": {"cell": {"a": 7.173, "b": 7.89, "c": 12.489, "beta": 105.22}, "sites": [["C", "2a", 0.0157, 0, 0.2161], ["C", "2a", 0.0269, 0.0417, 0.8119], ["C", "2a", 0.053, 0.2174, 0.5573], ["C", "2a", 0.0582, 0.4781, 0.0154], ["C", "2a", 0.1028, 0.462, 0.131], ["C", "2a", 0.1218, 0.1291, 0.6572], ["C", "2a", 0.1779, 0.4042, 0.9571], ["C", "2a", 0.18, 0.2936, 0.505], ["C", "2a", 0.2663, 0.372, 0.1892], ["C", "2a", 0.3218, 0.1118, 0.7013], ["C", "2a", 0.3388, 0.3098, 0.0144], ["C", "2a", 0.376, 0.2758, 0.5527], ["C", "2a", 0.3831, 0.2948, 0.1305], ["C", "2a", 0.38, 0.809, 0.0474], ["C", "2a", 0.4195, 0.6621, 0.7085], ["C", "2a", 0.4504, 0.1846, 0.6491], ["H", "2a", -0.0075, 0.6348, 0.8048], ["H", "2a", 0.0183, 0.9831, 0.303], ["H", "2a", 0.0667, 0.0522, 0.0267], ["H", "2a", 0.102, 0.7289, 0.4771], ["H", "2a", 0.1298, 0.3671, 0.4294], ["H", "2a", 0.1477, 0.946, 0.2016], ["H", "2a", 0.1629, 0.0897, 0.865], ["H", "2a", 0.2976, 0.3629, 0.2786], ["H", "2a", 0.3014, 0.5713, 0.6917], ["H", "2a", 0.2794, 0.8104, 0.9648], ["H", "2a", 0.3182, 0.7353, 0.1032], ["H", "2a", 0.377, 0.0402, 0.777], ["H", "2a", 0.3784, 0.7759, 0.6581], ["H", "2a", 0.3945, 0.669, 0.3195], ["H", "2a", 0.4116, 0.9383, 0.0783], ["H", "2a", 0.4545, 0.1042, 0.3109], ["O", "2a", 0.1508, 0.4124, 0.846], ["O", "2a", 0.4446, 0.2248, 0.956], ["O", "2a", 0.4582, 0.7006, 0.8238], ["N", "2a", 0.0149, 0.558, 0.294], ["F", "2a", 0.5012, 0.3506, 0.5028]], "relaxed_in": "r²SCAN+rVV10", "starting_structure": "a measured one from the Crystallography Open Database"}, "ground_state": {"method": "r²SCAN+rVV10", "program": "dft", "energy_above_hull_meV_per_atom": 277, "band_gap_eV": 2.7, "magnetic_order": "none"}, "notes_on_the_results": {"notes": ["At their nearest, the two edges' k-points lie 0.26 Å⁻¹ apart.", "Spin–orbit coupling doesn't change the gap in r²SCAN on this structure, and so is taken not to change HSE06's.", "The remaining notes are on the crystal's structure and ground state.", "Its volume ends 8% smaller than in the measured structure from which it began. The calculation leaves out thermal and zero-point expansion."]}, "run_times": {"this_property": ["HSE06 single point with band energies (74 atoms, 16 k-points, bands at 4 k-points): 62 s on 32 vCPUs (Intel Xeon).", "r²SCAN single point, 2 runs (74 atoms): 16 s (16 k-points) and 59 s (75 k-points) on 16 vCPUs (Intel Xeon).", "r²SCAN single point with band energies, 2 runs (74 atoms, 16 k-points): 44 s (bands at 21 k-points) and 49 s (bands at 51 k-points) on 16 vCPUs (Intel Xeon).", "r²SCAN+SOC single point with band energies (74 atoms, 16 k-points, with a search for the band edges over many further k-points): 4.8 min on 16 vCPUs (Intel Xeon).", "Together these used 2.6 vCPU-hours.", "Of these, the runs added for a study of the band edges with spin–orbit coupling (methods run: r²SCAN, r²SCAN+SOC) used 2.0 vCPU-hours.", "A calculation may also rest on runs that weren't added for it."]}}